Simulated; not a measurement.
{"formula": "Cs2RbFeCl6", "space_group": "Fm-3m", "property": "orbital make-up of the electronic states", "method": {"name": "r²SCAN+U+rVV10 (U = 2.5 eV on Fe), with Löwdin's projections of the states", "program": "our DFT code", "known_error": "In our tests on eleven compounds of Cr to Ni, VASP's U, which acts on other orbitals than our DFT code's, gave the d states 1 to 9 points more of the valence edge, in one made the lowest empty state another band's, and moved the d states' centre up by up to 0.4 eV and the anion's p down by up to 0.6 in the five where those were compared, while another choice of orbitals often changes a share by 10 to 60% of itself."}, "notes": ["Our DFT code projects the states on free atoms' orbitals, made orthogonal by Löwdin's method, and our own script averages over energy, so counts and shares are approximate.", "A shell's centre is the mean energy of the middle 80% of its filled states, over all its element's atoms, and its marks are the means around their 10% and 90% points. Its count includes its share of the bonds, so a formally empty shell has one too.", "Energies are from the valence-band top, and states are counted down to −12 eV, or −17 for Cs 5p, Rb 4p and Cl 3p. A shell may have gaps between its marks, so its centre is a mean and needn't be a level. Weight in a distant band can pull a mark far out, and the centre too.", "The U lowers the filled states of the shell that it acts on and raises the empty ones, so these figures depend on its size.", "The shares of the highest filled and the lowest empty state are means over any states that are degenerate with them. Those within 0.3 eV can differ, since a flatter band nearby can outweigh that state.", "The rest of the states lies in shells that aren't named, such as most elements' outer s, or in no orbital, as between the atoms. Most metals' empty p shells aren't projected on, so their neighbours' counts and shares take in part of that weight.", "The empty d shell of Cs isn't projected on, so the other atoms' shares take in part of that weight.", "These states are calculated without spin–orbit coupling, which would split Cs 5p and Rb 4p.", "The remaining notes are on the crystal's structure and ground state.", "In our tests on five chlorides and bromides, the gap in r²SCAN with a U was up to 1.5 eV too narrow.", "r²SCAN+U+rVV10 can choose the wrong magnetic order, or give one to a crystal that really has none."], "structure": {"cell": {"a": 10.841}, "sites": [["Cs", "8c", 0.25, 0.25, 0.25], ["Rb", "4a", 0, 0, 0], ["Fe", "4b", 0.5, 0.5, 0.5], ["Cl", "24e", 0.2799, 0, 0]], "relaxed_in": "r²SCAN+U+rVV10 (U = 2.5 eV on Fe)", "starting_structure": "a calculated one from the Open Quantum Materials Database"}, "values": {"filled_shells": {"Cs 5p": {"electrons_per_atom": 6.0, "centre_eV": -6.18, "lower_mark_eV": -6.3, "upper_mark_eV": -6.1}, "Rb 4p": {"electrons_per_atom": 6.0, "centre_eV": -8.45, "lower_mark_eV": -8.5, "upper_mark_eV": -8.1}, "Fe 3d": {"electrons_per_atom": 5.7, "centre_eV": -5.52, "lower_mark_eV": -6.2, "upper_mark_eV": -1.8}, "Cl 3p": {"electrons_per_atom": 5.7, "centre_eV": -1.11, "lower_mark_eV": -2.6, "upper_mark_eV": -0.1}}, "shares_within_0.3_eV_of_the_valence_band_top_percent": {"Cl 3p": 96, "Fe 3d": 3, "the rest": 2}, "shares_within_0.3_eV_of_the_conduction_band_bottom_percent": {"Fe 3d": 82, "Cl 3p": 16, "the rest": 3}, "shares_of_the_highest_filled_state_percent": {"Cl 3p": 99, "Fe 3d": 1}, "shares_of_the_lowest_empty_state_percent": {"Fe 3d": 91, "Cl 3p": 6, "the rest": 3}}, "ground_state": {"method": "r²SCAN+U+rVV10", "program": "our DFT code", "energy_above_hull_meV_per_atom": 24, "magnetic_order": "antiferromagnetic"}, "notes_on_the_results": {"notes": ["The highest energy at which Cs 5p holds most of the states is −6.11 eV, and the next band begins 0.05 eV above that. The highest energy at which Rb 4p holds most of the states is −8.41 eV, and the next band begins 2.05 eV above that."]}, "run_times": {"this_property": ["Our DFT code, r²SCAN+U+rVV10 single point with density of states (20 atoms, 4×4×4 k-mesh, 9×9×9 k-mesh for the density of states, spin-polarised): 2.0 min on 16 vCPUs (Intel Xeon)."]}}